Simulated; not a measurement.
{"formula": "Bi5Ti2O12", "space_group": "C2/m", "property": "magnetic moments under pressure", "method": {"name": "r²SCAN, from cells of slightly less and more volume with the shape and atoms relaxed, at 0 K", "program": "dft", "known_error": "In our tests of r²SCAN on three strongly magnetic metals, the net moment's fall with pressure was within 12% of the measured one in two of them, but three times too small in YFe₂, and in 29 crystals whose d ln m/d ln V was 1 or more, another meta-GGA found no magnetic order in half, and typically differed by a factor of two in the rest."}, "notes": ["The values leave out spin–orbit coupling.", "The remaining notes are on the crystal's structure and ground state.", "Without a U, r²SCAN can turn an insulating oxide or halide with moments into a metal.", "r²SCAN can give a metal moments that are too large, or that the real one lacks, and can choose the wrong order."], "caution": "Some of these results are doubtful; see the notes after them.", "structure": {"cell": {"a": 12.642, "b": 6.057, "c": 7.321, "beta": 107.55}, "sites": [["Bi", "2a", 0, 0, 0], ["Bi", "4i", 0.3085, 0, 0.1484], ["Bi", "4i", 0.3121, 0, 0.6662], ["Ti", "4h", 0, 0.2383, 0.5], ["O", "4i", 0.0018, 0, 0.3241], ["O", "4i", 0.4996, 0, 0.68], ["O", "8j", 0.1417, 0.242, 0.072], ["O", "8j", 0.1598, 0.2676, 0.5863]], "relaxed_in": "r²SCAN", "starting_structure": "a calculated one from the Alexandria database"}, "values": {"log_moment_slope_with_log_volume": null, "hydrostatic_bulk_modulus_GPa": null}, "ground_state": {"method": "r²SCAN", "program": "dft", "energy_above_hull_meV_per_atom": 62, "magnetic_order": "ferromagnetic", "kind_of_order_is_decided_in_this_method": false}, "notes_on_the_results": {"notes": ["Under pressure the cell's shape doesn't follow smoothly, so the numbers that follow may be far off, and don't count as results. With 2% less and more volume (steps of 0.02 in ln V), and the shape and atoms relaxed, in the same magnetic order, the pressure changes by +2.84 and −2.01 GPa, which is a bulk modulus of 121 GPa. Each 1% of volume changes a by 0.35%, b by 0.30% and c by 0.43%, and the angles too. The integral of the spin density's size, which is 0.06 μB per atom, changes by −6.76% when squeezed and by +3.10% when stretched. Those make no single slope, as where the spin state changes. The squeezed side alone gives a d ln m/d ln V of 3.38 and the stretched side 1.55, and neither counts as a result.", "Its elastic constants didn't settle whether the structure is mechanically stable, and these results are for it with its symmetry kept.", "The remaining notes are on the crystal's structure and ground state.", "The magnetic order is undecided, since the lowest states are too close to rank with confidence."]}, "run_times": {"this_property": ["r²SCAN relaxation in a fixed cell, 9 runs (19 atoms, 336 k-points, spin-polarised): from 80 s (5 steps) to 2.3 min (8 steps) on 16 vCPUs (AMD EPYC), summing to 17 min."]}}